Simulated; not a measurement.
{"formula": "Y2CuInS4", "space_group": "Cmcm", "property": "effective masses", "method": {"name": "r²SCAN without spin–orbit coupling or phonons, as the bare bands' conductivity masses, averaged over each edge's carriers at 300 K", "program": "The DFT code and BoltzTraP2 26.3.1", "known_error": "In our tests against HSE06 with spin–orbit coupling, r²SCAN's mean masses were 8% off for the electrons of 12 semiconductors and 13% off for the holes of nine, which were mostly too light."}, "notes": ["A carrier's mass is the harmonic mean over directions.", "The distance to the next band is the least at one k-point, among the states within 0.1 eV of the edge.", "Coordinates of k are in the reciprocal axes of the conventional cell.", "The remaining notes are on the crystal's structure and ground state.", "r²SCAN puts Cu's and Ag's filled d levels too high, so such a compound's gap is typically 0.6 to 1.1 eV too narrow, and can close."], "values": {"electron_mass_mₑ": 0.66, "electron_masses_by_direction_mₑ": {"along a": 0.32, "along b": 0.9, "along c": 3.6}, "electron_density_of_states_mass_mₑ": 0.91, "effective_density_of_conduction_states_at_300_K_per_cm3": 2.2e+19, "conduction_bottom_at": "zone-boundary point k = (0, 1, 0)", "distance_to_the_next_conduction_band_eV": 0.0, "hole_mass_mₑ": 0.69, "hole_masses_by_direction_mₑ": {"along b": 0.51, "along a": 0.57, "along c": 1.7}, "hole_density_of_states_mass_mₑ": 0.73, "effective_density_of_valence_states_at_300_K_per_cm3": 1.6e+19, "valence_top_at": "Γ", "distance_to_the_next_valence_band_eV": 0.09}, "structure": {"cell": {"a": 3.938, "b": 13.496, "c": 13.704}, "sites": [["Y", "8f", 0, 0.3655, 0.0621], ["Cu", "4c", 0, 0.8344, 0.25], ["In", "4c", 0, 0.1043, 0.25], ["S", "4a", 0, 0, 0], ["S", "4c", 0, 0.4297, 0.25], ["S", "8f", 0, 0.2631, 0.6112]], "relaxed_in": "r²SCAN", "starting_structure": "a calculated one from the Alexandria database"}, "ground_state": {"method": "r²SCAN", "program": "dft", "energy_above_hull_meV_per_atom": 50, "magnetic_order": "none"}, "run_times": {"this_property": ["r²SCAN single point with band energies, 6 runs (16 atoms, 80 k-points): from 9 s (bands at 48 k-points) to 32 s (bands at 320 k-points) on 16 vCPUs (AMD EPYC), summing to 2.0 min.", "BoltzTraP2, band interpolation and Boltzmann transport (16 atoms, 4 bands, 441 irreducible k-points): 25 s on 4 vCPUs (AMD EPYC).", "Together these used 34 vCPU-minutes."]}}